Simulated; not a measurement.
{"material": "amorphous SiO₂/largely crystalline HfO₂ with an oxide layer of 75% Mg and 25% B", "family": "dipole layers between amorphous silica and largely crystalline hafnia", "design": {"dopant": "Mg", "codopant": "B", "share": 25}, "added_cations_1e14_per_cm2": {"B": 1.81, "Mg": 5.44}, "method": "Learned potentials made this structure. NEP89 quenched the two films, and PET-MAD relaxed them, and then, with every mass set to 25 u, melted the middle of the stack at 5000 K, held it at 3200 K for 4.5 ps, cooled it to 1400 K in 9 ps and then to 100 K, and relaxed it. r²SCAN at 500 eV (PAW, Γ point, dipole correction) then relaxed it for up to 12 steps, towards 0.12 eV/Å. Atoms tagged 0 stayed where the potentials put them, and those tagged 2 moved as one body. The undoped stacks' and crystalline oxides' values were calculated beforehand in the DFT code, with the same PAW files. A threshold shift is the vacuum step of a blank, which is the same stack with a layer of HfO₂, less this stack's.", "check_against_measurements": "This method missed its check: for six elements, differences between mean shifts were 0.32 V off, where 0.25 was allowed and predicting no change gives 0.44. That supports a large change's direction, and not its size. The other quantities are unchecked.", "limits": "There is no silicon channel, gate metal or fixed charge, and the layer was put at the interface by hand. The potentials have no explicit long-range electrostatics. PET-MAD's energies favour large dipoles more than r²SCAN's do, so it probably exaggerates differences between layers. The slab's free faces can set its gap. The melt's height is fixed by an assumed volume for each oxide, which the added thickness mostly repeats.", "note": "This is one small glass. Its step scatters from glass to glass by 0.6 to 1.2 V, depending on the layer, so only the mean of many is a prediction. A state's shares are as the DFT code divides it among the atoms, and another division would give other shares.", "zero_of_the_shifts": "The blank only adds HfO₂ to HfO₂, which should shift nothing, yet its vacuum step lies 0.26 ± 0.05 V from that of the stack with no layer, for an unknown cause. So the zero of these shifts is unsure by about that much, and those from the blank were mostly more negative than the measured ones. This layer's mean shift is negative from the blank and positive from the stack with no layer, so the calculation doesn't show which way it moves a threshold.", "threshold_shift_of_all_cells_V": {"mean": -0.248, "standard_error": 0.075, "cells": 127, "mean_from_the_stack_with_no_layer": 0.017}, "r2SCAN": {"vacuum_step_hafnia_less_silica_eV": -1.197, "slab_gap_eV": 3.94, "highest_filled_state_shares": {"O": 0.95, "Si": 0.0, "Hf": 0.03, "Mg": 0.01, "B": 0.0}, "lowest_empty_state_shares": {"O": 0.4, "Si": 0.0, "Hf": 0.6, "Mg": 0.0, "B": 0.0}, "threshold_shift_V": -0.727, "largest_force_left_eV_per_angstrom": 0.107, "dopants": {"B": {"effective_coordination_number": 3.48, "oxygen_bond_angstrom": 1.437, "share_of_its_oxygens_on_Si": 0.0, "share_of_its_oxygens_on_Hf": 1.0}, "Mg": {"effective_coordination_number": 3.97, "oxygen_bond_angstrom": 2.01, "share_of_its_oxygens_on_Si": 0.53, "share_of_its_oxygens_on_Hf": 0.58}}, "Si_O_Si_bridges": 44, "oxygens_on_one_Si": 8, "O_O_bonds": 0}, "structure_from_the_learned_potentials": {"cell_angstrom": [10.5, 10.5, 28.0], "elements": "O O O O O Si O Si O O O O Si O Si O Si O Si O O O O Si O Si Si Si O Si O O O Si O Si Si O Si Si O O Si O O Si O Si O O O O O O O Si Si O O O O Si O O O O O O Si O O Si O O O O Hf O Hf Hf Hf Hf O O O O O O O Hf O O O O O O Hf O Hf Hf O O O O O O Hf O O O O Hf O Hf O O O Hf O Hf O O O O Hf O O O O O Hf Hf Hf O O Hf Hf O O Hf O Hf Hf Hf Mg Mg B Mg O O O O O Mg O O O Mg O Mg B", "tags": "11101000101010011001111111101001000111111101001000110011101000000100001011211122222121222121112122121111212211212121222222112212221211111211211211111111111111111", "positions_angstrom": [[3.254, 1.814, 9.638], [3.077, 7.645, 9.772], [6.302, 5.711, 12.199], [7.817, 4.798, 7.878], [0.733, 5.618, 11.944], [1.522, 1.25, 6.127], [5.402, 3.393, 7.621], [4.64, 0.647, 6.258], [6.206, 10.346, 12.787], [2.52, 8.545, 5.307], [3.634, 4.375, 9.615], [1.077, 5.396, 6.608], [4.818, 1.188, 9.413], [9.558, 6.74, 7.839], [8.636, 4.002, 6.722], [9.487, 1.15, 9.313], [3.173, 7.716, 11.416], [3.071, 0.876, 6.013], [10.462, 2.067, 8.48], [4.32, 8.635, 12.092], [1.836, 8.469, 11.993], [7.465, 6.445, 9.792], [5.68, 2.254, 10.197], [10.146, 6.409, 11.065], [9.343, 2.282, 11.731], [0.946, 9.204, 10.849], [4.79, 10.179, 11.887], [1.106, 8.886, 6.024], [10.473, 7.892, 10.468], [4.436, 5.568, 5.626], [0.708, 10.421, 5.564], [0.887, 3.052, 9.467], [4.964, 9.688, 5.624], [10.241, 6.297, 6.42], [1.336, 2.779, 5.521], [7.577, 9.528, 12.292], [6.098, 4.769, 13.557], [8.107, 10.466, 11.095], [2.196, 5.006, 12.304], [9.388, 0.927, 10.948], [3.265, 6.178, 11.953], [9.741, 5.356, 9.896], [2.011, 4.146, 6.154], [0.166, 10.486, 11.375], [1.316, 8.785, 7.651], [4.153, 4.334, 8.105], [4.09, 0.986, 12.533], [5.995, 3.208, 6.096], [0.04, 7.7, 5.642], [4.352, 5.691, 7.246], [2.456, 3.578, 11.488], [8.6, 9.178, 13.425], [7.597, 3.036, 5.991], [9.241, 5.176, 5.752], [1.963, 9.796, 9.686], [2.428, 3.187, 9.867], [7.316, 6.685, 11.407], [9.753, 3.099, 7.462], [6.929, 8.214, 11.581], [5.626, 4.54, 5.232], [3.855, 8.33, 7.546], [4.02, 8.399, 5.916], [4.667, 7.1, 5.18], [5.421, 1.825, 5.492], [1.115, 1.322, 7.672], [4.842, 10.279, 10.253], [2.792, 3.655, 7.507], [5.012, 0.698, 7.842], [2.661, 8.774, 8.568], [3.067, 4.83, 5.112], [2.167, 4.557, 13.818], [8.626, 5.834, 8.807], [8.766, 8.384, 16.192], [5.873, 10.481, 19.153], [2.3, 2.025, 22.887], [7.135, 9.969, 16.88], [3.963, 9.661, 18.708], [6.523, 8.002, 15.544], [7.55, 8.423, 22.46], [2.298, 5.836, 21.365], [0.549, 8.424, 22.463], [0.55, 3.172, 22.462], [7.55, 6.95, 21.072], [9.153, 0.51, 19.042], [0.549, 9.674, 20.878], [5.721, 2.895, 18.483], [0.55, 1.701, 21.072], [5.801, 7.278, 22.886], [0.55, 4.424, 20.88], [5.909, 6.536, 16.813], [9.297, 9.717, 22.833], [7.546, 5.101, 16.975], [2.356, 5.49, 19.182], [9.875, 6.173, 15.337], [9.298, 2.025, 22.886], [0.174, 4.894, 17.35], [4.05, 8.423, 22.463], [7.548, 1.7, 21.072], [6.125, 1.287, 17.269], [5.799, 5.836, 21.364], [9.444, 8.355, 18.929], [2.258, 3.117, 16.055], [5.85, 5.388, 19.261], [8.105, 2.265, 17.551], [2.299, 7.276, 22.888], [2.436, 8.35, 19.072], [5.798, 0.587, 21.362], [9.299, 7.276, 22.888], [7.154, 7.531, 18.102], [4.397, 7.926, 17.541], [4.047, 4.422, 20.881], [0.731, 9.323, 18.623], [7.549, 9.674, 20.876], [2.624, 6.788, 17.624], [4.047, 9.673, 20.879], [6.313, 2.041, 15.503], [2.297, 9.718, 22.836], [2.299, 0.588, 21.363], [0.55, 6.951, 21.073], [9.299, 0.588, 21.361], [5.799, 2.027, 22.887], [5.799, 4.468, 22.838], [2.471, 2.954, 18.79], [9.122, 5.57, 19.207], [7.549, 3.172, 22.463], [4.05, 1.7, 21.073], [0.139, 2.078, 17.856], [4.049, 6.949, 21.076], [7.547, 4.423, 20.879], [2.296, 4.467, 22.839], [7.573, 4.147, 18.8], [9.3, 5.837, 21.363], [7.727, 9.296, 18.816], [9.242, 2.964, 19.425], [7.547, 4.172, 13.903], [2.094, 1.524, 17.28], [4.158, 4.146, 18.848], [9.299, 4.466, 22.836], [2.316, 0.358, 19.221], [0.736, 4.63, 15.401], [5.8, 9.718, 22.835], [0.597, 3.834, 18.916], [9.407, 6.697, 17.398], [4.049, 3.172, 22.464], [9.147, 3.479, 13.094], [8.005, 3.4, 15.693], [9.282, 1.865, 18.432], [5.544, 1.608, 13.795], [5.109, 3.509, 13.205], [5.423, 5.495, 14.868], [4.252, 5.247, 17.198], [4.112, 0.682, 17.252], [2.258, 6.043, 15.856], [3.598, 4.643, 15.295], [8.839, 6.483, 12.079], [9.843, 3.335, 14.87], [0.73, 7.55, 17.48], [4.397, 2.759, 11.588], [1.232, 10.262, 16.957], [9.159, 7.667, 14.374], [7.457, 8.787, 16.144]]}, "structure_after_r2SCAN": {"cell_angstrom": [10.5, 10.5, 28.0], "elements": "O O O O O Si O Si O O O O Si O Si O Si O Si O O O O Si O Si Si Si O Si O O O Si O Si Si O Si Si O O Si O O Si O Si O O O O O O O Si Si O O O O Si O O O O O O Si O O Si O O O O Hf O Hf Hf Hf Hf O O O O O O O Hf O O O O O O Hf O Hf Hf O O O O O O Hf O O O O Hf O Hf O O O Hf O Hf O O O O Hf O O O O O Hf Hf Hf O O Hf Hf O O Hf O Hf Hf Hf Mg Mg B Mg O O O O O Mg O O O Mg O Mg B", "tags": "11101000101010011001111111101001000111111101001000110011101000000100001011211122222121222121112122121111212211212121222222112212221211111211211211111111111111111", "positions_angstrom": [[3.291, 1.761, 9.621], [3.114, 7.647, 9.756], [6.462, 5.532, 12.182], [7.817, 4.798, 7.878], [0.832, 5.502, 11.875], [1.522, 1.25, 6.127], [5.402, 3.393, 7.621], [4.64, 0.647, 6.258], [6.336, 10.271, 12.818], [2.52, 8.545, 5.307], [3.629, 4.358, 9.608], [1.077, 5.396, 6.608], [4.866, 1.185, 9.419], [9.558, 6.74, 7.839], [8.636, 4.002, 6.722], [9.486, 1.128, 9.297], [3.243, 7.717, 11.396], [3.071, 0.876, 6.013], [10.462, 2.067, 8.48], [4.381, 8.638, 12.082], [1.898, 8.44, 11.99], [7.509, 6.46, 9.812], [5.713, 2.279, 10.184], [10.238, 6.328, 11.022], [9.272, 2.134, 11.746], [0.996, 9.152, 10.843], [4.914, 10.163, 11.904], [1.106, 8.886, 6.024], [10.574, 7.811, 10.436], [4.436, 5.568, 5.626], [0.708, 10.421, 5.564], [0.921, 3.005, 9.498], [4.964, 9.688, 5.624], [10.241, 6.297, 6.42], [1.336, 2.779, 5.521], [7.685, 9.413, 12.334], [6.368, 4.656, 13.582], [8.158, 10.272, 11.046], [2.325, 4.978, 12.258], [9.381, 0.814, 10.916], [3.36, 6.168, 11.89], [9.768, 5.304, 9.851], [2.011, 4.146, 6.154], [0.186, 10.419, 11.345], [1.316, 8.785, 7.651], [4.153, 4.334, 8.105], [4.258, 0.976, 12.578], [5.995, 3.208, 6.096], [0.04, 7.7, 5.642], [4.352, 5.691, 7.246], [2.565, 3.511, 11.505], [8.759, 9.098, 13.43], [7.597, 3.036, 5.991], [9.241, 5.176, 5.752], [2.002, 9.791, 9.692], [2.475, 3.124, 9.882], [7.418, 6.593, 11.441], [9.753, 3.099, 7.462], [6.97, 8.082, 11.736], [5.626, 4.54, 5.232], [3.855, 8.33, 7.546], [4.02, 8.399, 5.916], [4.667, 7.1, 5.18], [5.421, 1.825, 5.492], [1.115, 1.322, 7.672], [4.966, 10.287, 10.275], [2.792, 3.655, 7.507], [5.012, 0.698, 7.842], [2.661, 8.774, 8.568], [3.067, 4.83, 5.112], [2.403, 4.56, 13.772], [8.626, 5.834, 8.807], [9.307, 8.448, 16.327], [6.372, 10.326, 19.137], [2.809, 1.835, 22.855], [7.468, 9.809, 16.848], [4.456, 9.509, 18.673], [7.208, 7.75, 15.513], [8.059, 8.233, 22.428], [2.807, 5.646, 21.333], [1.059, 8.234, 22.43], [1.059, 2.982, 22.43], [8.059, 6.76, 21.04], [9.67, 0.336, 18.972], [1.058, 9.484, 20.846], [6.208, 2.733, 18.495], [1.059, 1.511, 21.04], [6.31, 7.088, 22.854], [1.059, 4.234, 20.847], [6.384, 6.356, 16.821], [9.807, 9.527, 22.801], [7.961, 4.89, 16.958], [2.841, 5.319, 19.16], [10.209, 6.126, 15.362], [9.808, 1.835, 22.854], [0.599, 4.755, 17.334], [4.559, 8.232, 22.431], [8.058, 1.51, 21.04], [6.576, 1.145, 17.249], [6.308, 5.646, 21.332], [9.936, 8.195, 19.008], [2.677, 2.969, 15.959], [6.341, 5.237, 19.214], [8.578, 2.088, 17.521], [2.808, 7.086, 22.856], [2.95, 8.195, 19.031], [6.308, 0.397, 21.33], [9.808, 7.086, 22.855], [7.704, 7.365, 18.058], [4.913, 7.77, 17.495], [4.556, 4.232, 20.849], [1.221, 9.17, 18.608], [8.058, 9.483, 20.844], [3.109, 6.635, 17.608], [4.557, 9.482, 20.847], [6.674, 1.936, 15.496], [2.806, 9.528, 22.804], [2.808, 0.397, 21.331], [1.059, 6.761, 21.041], [9.809, 0.398, 21.329], [6.308, 1.837, 22.855], [6.308, 4.278, 22.806], [2.959, 2.796, 18.705], [9.608, 5.391, 19.192], [8.058, 2.982, 22.43], [4.559, 1.51, 21.041], [0.62, 1.936, 17.794], [4.558, 6.759, 21.044], [8.056, 4.233, 20.847], [2.806, 4.277, 22.807], [8.056, 3.952, 18.777], [9.809, 5.647, 21.331], [8.252, 9.16, 18.771], [9.738, 2.781, 19.392], [7.812, 4.035, 13.875], [2.561, 1.378, 17.199], [4.637, 3.978, 18.82], [9.808, 4.276, 22.804], [2.81, 0.192, 19.196], [1.065, 4.579, 15.377], [6.309, 9.528, 22.803], [1.08, 3.679, 18.873], [9.865, 6.592, 17.45], [4.559, 2.982, 22.431], [9.422, 3.416, 13.036], [8.38, 3.277, 15.655], [9.778, 1.704, 18.379], [5.764, 1.529, 13.843], [5.278, 3.449, 13.329], [5.792, 5.446, 14.887], [4.696, 5.082, 17.178], [4.579, 0.545, 17.23], [2.664, 5.91, 15.857], [3.956, 4.503, 15.238], [8.958, 6.403, 12.056], [10.191, 3.294, 14.783], [1.199, 7.388, 17.525], [4.529, 2.75, 11.667], [1.725, 10.097, 16.936], [9.334, 7.614, 14.465], [7.964, 8.677, 16.183]]}, "run_times": ["melt and quench of 2 cells with the learned potential PET-MAD, 64 runs (161 atoms): 2,740 to 5,607 s each on 4 vCPUs (AMD EPYC, Intel Xeon).", "r²SCAN relaxation, 128 runs (161 atoms): 110 to 922 s each on 16 vCPUs (AMD EPYC, Intel Xeon).", "HSE06 single point, 4 runs (161 atoms): 529 to 701 s each on 16 vCPUs (AMD EPYC, Intel Xeon)."]}